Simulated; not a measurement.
{"step": "Ta(N(CH3)2)2(NH)* → Ta(N(CH3)2)(NH)* + N(CH3)2*", "face": "ε-TaN(10-11)", "about": "Part of a network of reactions for the thermal atomic layer deposition of TaN on itself. The slab was cut from the crystal at rev-vdW-DF2's lattice (a = 5.210, c = 2.913 Å), and is 9.2 Å thick, with its lowest 58% of atoms held and N outermost. In rev-vdW-DF2 it had the lowest surface energy of 12 endings with the film's own formula, of 4 low-index faces that aren't polar, each in its smallest cell. In rev-vdW-DF2's tests of this slab with Cl, CO and an adatom, a finer k-mesh than the energies' moved an energy of adsorption by up to 0.02 eV (0.7%), a wider cell (where the site was the same) by 0.006 eV (0.3%), and more held layers by 0.03 eV (1.1%), where the percentages are of those energies' mean size. Vibrations are taken on a rigid slab, so by the reduced mass the stretch of a bond to one of its N, other than H's, can be a quarter or more too low. The film is taken to be this form of the crystal, though it may grow in another, or be amorphous.", "method": "Plane-wave PAW DFT in our DFT code. rev-vdW-DF2 made the structures and vibrations, from starts that learned potentials proposed, and r²SCAN+rVV10, optB88-vdW and RPBE are single points on those structures. optB88-vdW is close kin to rev-vdW-DF2, so their agreement shows little, and RPBE has no dispersion, so it binds large fragments too weakly. A star marks what is adsorbed. Each fragment is alone in its cell on a clean face, where a film that grows is crowded and rough. Energies are electronic, with no zero-point energy unless they say so. The slab is Ta48N48, with its lowest 56 atoms held, in a cell of 1.12 nm² by 27.5 Å, with a dipole correction. Its k-mesh is 2×2 shifted for structures and 3×3 shifted for energies, which are extrapolated from a Gaussian smearing of 0.2 eV. Each energy had a search for lower electronic states. rev-vdW-DF2's also tested for a magnet, and the other methods have spin only where it found one. Wavenumbers are with the slab held still, so by the reduced mass the stretch of a bond to one of its atoms is too low, by up to about half where that atom is much the lighter. Reactants and products are each at their lowest found, and apart, from runs that aren't among those timed here. Atoms count as bonded within 1.22 times the sum of their covalent radii plus 0.1 Å, and hollows of different stacking aren't told apart.", "search": "The learned potential PET-MAD began 18 scans and 40 guesses with the bonds half made, and refined the lowest, which it also tried at 24 other places. Another learned potential climbed from 32 copies of the lowest tops. DFT tried 4 of the lowest paths, and a lower one may exist. Moves between sites and conformers are taken to be faster than the step. One calculator jumped between all these structures, which is the likely cause of any warning on its trajectory's energy.", "known_errors": ["Against 15 barriers of small molecules on Ru, Rh, Ir and NiAl, derived from measurements (three are those of functionals that match molecular beams, one of them RPBE), the mean absolute error was 0.41 eV (46% of the mean size) in rev-vdW-DF2, 0.50 (55%) in r²SCAN+rVV10, 0.35 (39%) in optB88-vdW and 0.16 (18%) in RPBE. On average rev-vdW-DF2 put the 7 from the gas 0.56 eV (77%) too low, the 5 splittings on the surface 0.29 eV (31%) too low and the 3 recombinations 0.28 eV (22%) too high. In rev-vdW-DF2, 29 differences between them of over 0.2 eV (0.87 on average) were 58% off, and 86% had the right sign. So rev-vdW-DF2 missed our pass mark (0.2 eV and 25%, with differences under 50% off and 85% right in sign). RPBE met it. Trends between faces are barely tested. No measured case had a halogen, a precursor or a large ligand, or was on Mo or a silicide.", "In all 26 whole reactions that were checked against tabulated enthalpies (of metal halides, carbonyls and RuO₄), all four methods put the way from the gaseous precursor to the film too far uphill, by a mean 1.6 to 1.9 eV a molecule (47% to 57% of the mean size). Their spread doesn't show this error, and how it's shared among the steps is unknown.", "A random 162 steps were searched again on PET-MAD alone, about three times as hard and from another seed. In rev-vdW-DF2 its top was over 0.1 eV lower (about 14% of a typical barrier) in 24, and that much higher in 11. Only 10 of the lower ones were converged saddles that lead to the products, and those were at most 0.5 eV lower.", "As a test of the program alone, VASP made r²SCAN+rVV10 single points on the same structures for 1099 steps of smaller fragments without spin. Its barriers differed from our DFT code's by a mean 0.004 eV (0.6% of their mean size), and by at most 0.03."], "outcome": "The top is a saddle that was converged on DFT's forces, with a negative curvature along its mode. DFT relaxations from its two sides gave the structures before and after it. Those could stop at 0.05 eV/Å, so either may be a shelf and no true minimum.", "top_above_the_reactants_eV": {"rev-vdW-DF2": 1.14, "r²SCAN+rVV10": 1.27, "optB88-vdW": 1.11, "RPBE": 1.11, "range": "0.16 eV, 14% of their mean size (0.16 eV without RPBE)"}, "reaction_energy_eV": {"rev-vdW-DF2": 0.34, "r²SCAN+rVV10": 0.39, "optB88-vdW": 0.33, "RPBE": 0.43, "range": "0.10 eV, 27% of their mean size (0.06 eV without RPBE)", "signs": "agree"}, "rates": {"about": "By transition-state theory, at kT/h over the highest in free energy of the top and the two sides, with no tunnelling, diffusion or count of equivalent paths. Where two fragments meet, a constant is per site, and is to be multiplied by both coverages. The adsorbate's atoms vibrate harmonically on a rigid slab, with imaginary modes and those under 50 cm⁻¹ raised to that, which understates the entropy of what is loosely bound.", "°C": [200, 300, 400], "forward": {"rev-vdW-DF2_zero_point_change_to_the_top_eV": -0.05, "rev-vdW-DF2_prefactor_over_the_top_at_300_°C_per_s": "1.2e+13", "log10_rate_constant_per_s": {"rev-vdW-DF2": [1.4, 3.5, 4.9], "r²SCAN+rVV10": [0.0, 2.3, 4.0], "optB88-vdW": [1.7, 3.7, 5.2], "RPBE": [1.7, 3.7, 5.1], "range": [1.7, 1.4, 1.2], "range_without_RPBE": [1.7, 1.4, 1.2]}}, "backward": {"rev-vdW-DF2_zero_point_change_to_the_top_eV": -0.03, "rev-vdW-DF2_prefactor_over_the_top_at_300_°C_per_s": "1.9e+13", "log10_rate_constant_per_s": {"rev-vdW-DF2": [5.1, 6.6, 7.6], "r²SCAN+rVV10": [4.3, 5.9, 7.0], "optB88-vdW": [5.3, 6.7, 7.7], "RPBE": [6.3, 7.6, 8.4], "range": [2.0, 1.7, 1.4], "range_without_RPBE": [1.0, 0.8, 0.7]}}}, "in_rev-vdW-DF2": {"apart": {"Ta(N(CH3)2)2(NH)*": "Ta to 1 N and 4 Ta; N to 1 Ta; N to 2 Ta", "Ta(N(CH3)2)(NH)*": "Ta to 1 N and 4 Ta; N to 1 Ta (×2)", "N(CH3)2*": "N to 1 Ta"}, "along_the_path": {"before": {"eV_against_the_top_on_the_structures_mesh": -1.1, "parting_Ta1–N6_Å": 2.18, "bonded": "Ta to 1 N and 4 Ta; N to 1 Ta; N to 2 Ta"}, "top": {"eV_against_the_top_on_the_structures_mesh": 0.0, "parting_Ta1–N6_Å": 3.48, "bonded": "Ta to 1 N and 4 Ta; N to 1 Ta; N to 2 Ta"}, "after": {"eV_against_the_top_on_the_structures_mesh": -0.38, "parting_Ta1–N6_Å": 3.93, "bonded": "Ta to 1 N and 4 Ta; N to 2 Ta (×2)"}}, "at_the_top": {"bonds_to_the_slab_Å": {"Ta1–N(s)": [2.13], "Ta1–Ta(s)": [2.67, 3.06, 3.2, 3.37], "N6–Ta(s)": [2.06], "N20–Ta(s)": [2.19, 2.33]}, "own_bonds_Å": {"C2–N6": 1.46, "N6–C7": 1.46, "Ta1–N15": 1.99, "C11–N15": 1.46, "N15–C16": 1.45, "Ta1–N20": 2.02}, "bader_charge_e": -0.68, "bader_charges_e": {"Ta1": 1.42, "C2": 0.33, "N6": -1.15, "C7": 0.31, "C11": 0.31, "N15": -1.13, "C16": 0.34, "N20": -1.49}, "work_function_eV": {"clean": 4.28, "with_it": 3.2}, "d_band_centre_of_the_bonded_atoms_when_clean_eV": 0.9, "largest_move_of_a_slab_atom_Å": 0.2, "wavenumbers_cm-1": "78i 56 75 82 88 93 103 127 144 151 181 189 206 228 252 255 281 300 312 324 423 506 524 552 660 705 919 923 1019 1037 1052 1053 1106 1107 1113 1140 1208 1238 1371 1374 1397 1405 1408 1411 1416 1425 1427 1435 1435 1455 2831 2848 2856 2876 2896 2900 2922 2936 2937 2946 2984 3033 3343", "structure_Å": "Ta1 0.00 0.00 1.25; C2 -2.50 -2.74 2.17; H3 -3.20 -2.19 1.54; H4 -3.03 -3.60 2.62; H5 -2.16 -2.09 3.00; N6 -1.35 -3.20 1.39; C7 -0.47 -4.00 2.25; H8 0.42 -4.34 1.70; H9 -0.14 -3.42 3.13; H10 -1.01 -4.90 2.62; C11 1.26 1.59 3.28; H12 0.20 1.88 3.21; H13 1.86 2.47 2.98; H14 1.47 1.35 4.34; N15 1.55 0.45 2.41; C16 2.93 0.03 2.48; H17 3.62 0.87 2.22; H18 3.20 -0.29 3.51; H19 3.11 -0.81 1.80; N20 -1.55 1.25 0.92; H21 -2.26 1.63 1.56; Ta(s) 0.75 0.09 -1.31; Ta(s) -2.69 0.13 -0.77; Ta(s) -0.64 -2.50 -0.41; Ta(s) -0.57 2.62 -0.49; N(s) 1.11 -1.47 0.19"}}, "run_times": ["a search for a fragment's poses with the learned potential PET-MAD (117 atoms): 895 s on 16 vCPUs (AMD EPYC).", "a search for a step's saddles with the learned potential PET-MAD (117 atoms): 1,353 s on 16 vCPUs (AMD EPYC).", "rev-vdW-DF2 search for a saddle and its ends in our DFT code, with the learned potential PET-MAD choosing the steps, 2 runs (117 atoms): 1,412 to 6,541 s each on 16 vCPUs (Intel Xeon).", "rev-vdW-DF2 relaxation of a slab in our DFT code (96 atoms): 72 s on 16 vCPUs (AMD EPYC).", "rev-vdW-DF2 single point on a slab in our DFT code, with a search for lower electronic states, 3 runs (96 to 117 atoms): 88 to 1,384 s each on 16 vCPUs (AMD EPYC, Intel Xeon).", "r²SCAN+rVV10 single point on a slab in our DFT code, with a search for lower electronic states, 2 runs (96 to 117 atoms): 280 to 737 s each on 16 vCPUs (AMD EPYC, Intel Xeon).", "optB88-vdW single point on a slab in our DFT code, with a search for lower electronic states, 2 runs (96 to 117 atoms): 104 to 127 s each on 16 vCPUs (AMD EPYC, Intel Xeon).", "RPBE single point on a slab in our DFT code, with a search for lower electronic states, 2 runs (96 to 117 atoms): 103 to 124 s each on 16 vCPUs (AMD EPYC, Intel Xeon).", "searches for saddles and their ends with a learned potential, and not DFT (117 atoms): 33 s on one shared H100.", "rev-vdW-DF2 force constants of an adsorbate by finite differences in our DFT code, 4 runs (117 atoms): 926 to 2,691 s each on 16 vCPUs (AMD EPYC, Intel Xeon)."]}